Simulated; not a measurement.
{"formula": "TlMnSe2", "space_group": "R-3m", "property": "band gap", "method": {"name": "HSE06, without phonons or spin–orbit coupling", "program": "dft", "known_error": "In our tests HSE06 left no gap in two magnets that are measured to have one of about 1 eV or more."}, "notes": ["The calculation keeps the crystal's symmetry, so it could miss a gap that needs orbitals or charges to order, or atoms to pair.", "The remaining notes are on the crystal's structure and ground state.", "Without a U, r²SCAN can turn an insulating sulfide or selenide with moments into a metal, as r²SCAN did GaV₄S₈ in our tests, though most such metals had no gap in HSE06 either.", "r²SCAN can give a metal moments that are too large, or that the real one lacks, and can choose the wrong order."], "caution": "The crystal's structure or ground state is in some doubt; see the notes after the results.", "values": {"band_gap_eV": 0.0}, "structure": {"cell": {"a": 3.856, "c": 22.27}, "sites": [["Tl", "3a", 0, 0, 0], ["Mn", "3b", 0, 0, 0.5], ["Se", "6c", 0, 0, 0.2292]], "relaxed_in": "r²SCAN", "starting_structure": "a calculated one from the Open Quantum Materials Database"}, "ground_state": {"method": "r²SCAN", "program": "dft", "energy_above_hull_meV_per_atom": 11, "band_gap_eV": 0.0, "band_gap_with_spin_orbit_eV": 0.0, "magnetic_order": "ferromagnetic"}, "notes_on_the_results": {"notes": ["Neither spin has a gap at the Fermi level in HSE06.", "The remaining notes are on the crystal's structure and ground state.", "The crystal lies 11 meV per atom above another structure of this formula, one from our own calculations in space group Pnma."]}, "run_times": {"this_property": ["HSE06 single point with band energies, 2 runs (4 atoms, 196 k-points, bands at 5 k-points, spin-polarised): 36 to 45 s each on 16 vCPUs (Intel Xeon).", "PBEsol+U single point, 2 runs (4 atoms, 32 k-points, spin-polarised): 5 to 8 s each on 4 vCPUs (Intel Xeon).", "PBEsol+U search for the lowest filling of the orbitals (4 atoms, 32 k-points, spin-polarised, light settings): 3 s on 4 vCPUs (Intel Xeon).", "Together these used 23 vCPU-minutes."]}}